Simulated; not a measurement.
{"material": "amorphous Sn₅₁Zn₄₉ oxide", "nominal_atomic_percent": {"O": 60.16, "Sn": 20.32, "Zn": 19.52}, "how_its_cells_were_made": "The learned potential PET-MAD-S 1.6 cooled 6 melts of about 98 atoms (starting temperature 3300 to 3700 K) at 73 to 82 K/ps, with its pressure corrected to DFT's, to 45% of their starting temperature, and then to 300 K in a few ps. VASP, in r²SCAN+rVV10 without spin, then relaxed each glass's atoms and volume at 0 K. Springs kept the hot anions from pairing. So fast a quench leaves more disorder than a real glass has, and the composition may really crystallise or unmix.", "cell": "Number 5 of 6. One cell's values scatter about the glass's.", "atoms_in_the_cell": {"O": 59, "Sn": 20, "Zn": 19}, "structure": {"method": "A learned potential's quench, last relaxed in r²SCAN+rVV10 by our DFT code.", "cubic_cell_side_angstrom": 10.687, "positions_angstrom": {"O": [[6.59, 1.78, 10.34], [6.31, 0.77, 4.42], [6.0, 5.78, 2.58], [5.58, 3.73, 4.59], [2.69, 4.18, 4.64], [1.77, 0.17, 0.51], [7.71, 0.12, 7.23], [0.14, 3.4, 4.42], [1.13, 6.45, 5.69], [0.76, 1.3, 9.14], [9.61, 7.22, 3.94], [2.83, 1.53, 4.87], [8.81, 10.26, 9.55], [4.6, 10.52, 9.36], [9.32, 5.15, 5.97], [6.55, 3.2, 1.94], [4.95, 9.82, 6.54], [6.18, 7.38, 0.47], [8.97, 2.63, 8.34], [9.28, 9.98, 4.62], [4.39, 0.8, 2.01], [3.55, 3.44, 2.09], [8.74, 6.67, 1.35], [6.69, 8.55, 3.52], [1.74, 9.72, 5.84], [7.5, 7.92, 6.44], [1.47, 8.56, 2.68], [7.75, 2.78, 5.85], [0.83, 5.89, 2.64], [0.94, 3.11, 1.7], [8.81, 4.48, 3.14], [3.16, 1.65, 7.78], [9.41, 1.52, 1.08], [3.87, 9.55, 3.63], [8.95, 7.08, 8.59], [3.24, 7.58, 6.67], [4.24, 7.4, 9.21], [2.31, 4.35, 9.56], [1.25, 6.81, 8.47], [9.25, 9.23, 1.78], [8.71, 1.63, 3.62], [3.87, 4.4, 7.05], [8.24, 4.59, 10.53], [6.49, 10.0, 1.14], [3.04, 6.17, 0.75], [7.01, 4.85, 7.87], [3.46, 8.84, 0.74], [5.41, 6.29, 5.99], [5.71, 2.56, 7.9], [5.26, 4.14, 10.16], [0.83, 3.57, 7.1], [3.51, 2.07, 10.37], [10.2, 9.4, 7.43], [10.09, 1.25, 6.26], [0.43, 7.34, 0.22], [6.41, 8.71, 8.69], [1.06, 0.67, 3.13], [3.81, 6.48, 3.87], [2.05, 9.23, 8.81]], "Sn": [[2.56, 10.15, 2.17], [1.28, 8.28, 7.09], [9.81, 0.71, 8.23], [10.44, 7.66, 2.11], [2.28, 7.6, 10.09], [7.58, 5.02, 1.7], [1.97, 2.66, 3.44], [7.25, 3.36, 9.27], [2.64, 0.41, 9.36], [5.02, 2.4, 0.94], [5.65, 10.25, 3.03], [5.25, 8.95, 10.39], [3.1, 5.86, 5.64], [3.84, 3.31, 8.82], [5.9, 4.05, 6.44], [10.49, 5.47, 4.32], [8.31, 8.9, 8.07], [9.71, 3.25, 6.35], [5.14, 7.95, 7.26], [8.11, 0.75, 5.35]], "Zn": [[0.43, 10.67, 4.94], [7.53, 8.25, 1.63], [2.57, 6.94, 2.52], [1.15, 5.0, 8.19], [8.31, 8.33, 4.72], [7.09, 2.81, 3.77], [5.67, 7.02, 4.07], [9.42, 6.44, 10.24], [3.49, 10.42, 5.43], [5.67, 0.49, 7.79], [9.64, 0.19, 2.62], [9.74, 2.92, 2.5], [4.52, 4.63, 3.25], [2.38, 2.71, 6.3], [2.16, 4.39, 0.82], [4.91, 6.0, 0.04], [8.18, 6.18, 7.09], [7.93, 0.51, 0.34], [0.49, 1.61, 0.4]]}}, "density": {"method": "The volume that VASP's r²SCAN+rVV10 gave after the learned potential's quench.", "known_error": "It was 4% from the measured density (root mean square) in 45 oxide glasses and dense films.", "g_per_cm3": 6.2}, "thermal_conductivity": {"method": "Calculated by the harmonic theory of Allen and Feldman, in r²SCAN+rVV10 without spin, by our plane-wave PAW DFT code. That relaxed the cell's atoms again at its volume, to 0.003 eV/Å, and found its force constants by perturbation theory, at 500 eV and Γ. They were interpolated to 4×4×4 wavevectors, with the long-ranged forces of the Born charges. A mode's diffusivity sums its couplings to the others by the heat flux, and we gave that sum's delta function a Gaussian's standard deviation of 1 meV, which is four spacings of the lower half of the modes. The modes have Bose–Einstein statistics, and the structure is frozen at every temperature. Anharmonicity, the long free paths of sound waves, any electrons' heat and a film's interfaces are left out.", "known_error": "It usually reads low, and it failed its check on films. For about 55 bulk oxide glasses at room temperature, it gave a median 0.8 of the measured value, and 0.65 to 1.1 for eight in ten. About a quarter of those were measured as diffusivities, which we multiplied by our own heat capacities. For 19 oxide and nitride films the median was 0.8 too, but that range was 0.5 to 1.6, and it predicted the changes between one laboratory's films no better than assuming none. In–Zn and In–Ga–Zn oxides read 0.45 to 0.75, and no oxide of Hf or Zr could be checked. Other temperatures are nearly unchecked, and the cold values can be much lower still, as Si₃N₄'s was at 100 K.", "at_300_k_w_per_m_k": 0.798, "along_x_y_and_z_at_300_k_w_per_m_k": [0.771, 0.831, 0.793], "by_temperature_w_per_m_k": {"100 K": 0.45, "150 K": 0.592, "200 K": 0.688, "250 K": 0.753, "300 K": 0.798, "400 K": 0.853, "500 K": 0.883, "600 K": 0.9}}, "dielectric_response": {"method": "Perturbation theory in r²SCAN+rVV10 by our DFT code, on a shifted 2×2×2 mesh, with the ions' part from the harmonic modes at Γ. One soft mode can dominate that part in a cell.", "known_error": "These weren't themselves checked against measurements. In 356 oxide cells both constants were a median 2% above those of a method in VASP, whose static constant erred by about 25% against measured oxides. That one was 1.6 to 1.8 times too high for five of nine films with much La or Zr, and only 0.4 to 0.6 of the four highest measured constants, those of Nb₂O₅, SrTa₂O₆, LaLuO₃ and a bismuth borate.", "electronic_dielectric_constant": 4.29, "static_dielectric_constant": 16.0, "mean_born_charges_e": {"O": -2.07, "Sn": 4.02, "Zn": 2.18}}, "run_times": ["r²SCAN+rVV10 relaxation, perturbation theory with a field and Allen–Feldman sums in our DFT code (98 atoms): 504 s on 16 vCPUs (AMD EPYC)."]}